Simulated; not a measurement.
{"formula": "Zn2SiO4", "space_group": "R-3", "property": "relaxed structure and ground state", "method": {"name": "BLYP", "program": "dft", "in_general": "The crystal is relaxed with density functional theory in a plane-wave PAW code, using BLYP, a GGA functional, with spin. DFT starts from a learned potential's guess (PET-MAD or PET-OMat) where that lies near the starting structure, and from the starting structure too where the guess goes far. A few collinear magnetic orders are tried wherever a moment survives, and the relaxation keeps the starting symmetry unless such an order lowers it. All this is at 0 K, for perfectly ordered crystals, without zero-point energy, spin–orbit coupling, a Hubbard U or long-range dispersion forces."}, "structure": {"cell": {"a": 14.232, "c": 9.485}, "sites": [["Zn", "18f", 0.0135, 0.2085, 0.0839], ["Zn", "18f", 0.0208, 0.2127, 0.4179], ["Si", "18f", 0.0132, 0.2094, 0.7507], ["O", "18f", 0.0021, 0.3196, 0.7486], ["O", "18f", 0.0747, 0.2054, 0.896], ["O", "18f", 0.0787, 0.2057, 0.6079], ["O", "18f", 0.1031, 0.2144, 0.2487]], "relaxed_in": "BLYP", "starting_structure": "a measured one from the Crystallography Open Database", "before_relaxation": {"space_group": "R-3", "cell": {"a": 13.948, "c": 9.315}, "sites": [["Zn", "18f", 0.0174, 0.2091, 0.0846], ["Zn", "18f", 0.0231, 0.215, 0.4186], ["Si", "18f", 0.0161, 0.2116, 0.7506], ["O", "18f", 0.0042, 0.322, 0.751], ["O", "18f", 0.0773, 0.2056, 0.8964], ["O", "18f", 0.0836, 0.2092, 0.6074], ["O", "18f", 0.106, 0.2164, 0.2505]]}}, "values": {"volume_Å3_per_atom": 13.21, "density_g_per_cm3": 4.0, "formation_energy_eV_per_atom": -2.129, "band_gap_eV": 2.74, "least_direct_gap_eV": 2.74, "magnetic_order": "none"}, "measured": ["Measured at an unlisted temperature: a = 13.948 Å and c = 9.315 Å (Klaska et al., Acta Crystallographica B, 1978; COD 9007627). The relaxed volume is 6.0% larger. In the measured cell, the relaxed fractional coordinates put every atom within 0.07 Å of its measured place."], "notes_on_the_results": {"notes": ["Relaxed Zn₂SiO₄: space group R-3, 42 atoms in the primitive cell, 13.21 Å³ per atom, 4.00 g/cm³", "Neighbours: Zn1 and Zn2 have 4 O at 1.98 to 2.03 Å [ZnO₄ tetrahedron, angles 104 to 118°]. Si has 4 O (2 at 1.65 and 2 at 1.66 Å) [SiO₄ tetrahedron]. O1, O2, O3 and O4 have 1 Si at 1.65 to 1.66 Å and 2 Zn at 1.98 to 2.03 Å. The shortest Zn–Si distance is 3.16 Å and Zn–Zn 3.17 Å.", "Formation energy: −2.129 eV per atom, from hcp Zn (space group P6_3/mmc), Si (space group Fd-3m) and O₂ molecules.", "Magnetism: no moments survive from a start with parallel spins.", "Band gap (BLYP): 2.74 eV, direct, at Γ."]}, "run_times": {"this_calculation": ["The learned potential PET-MAD, first guess at the structure, which DFT may not use (42 atoms): 16 s on 4 vCPUs (AMD EPYC).", "BLYP single point, 2 runs (42 atoms): 9 s (80 k-points) and 10 s (3×3×3 k-mesh, spin-polarised) on 16 vCPUs (AMD EPYC).", "BLYP relaxation (42 atoms, 3×3×3 k-mesh, 6 steps): 10 s on 16 vCPUs (AMD EPYC).", "BLYP single point with band energies (42 atoms, 3×3×3 k-mesh, bands at 47 k-points): 20 s on 16 vCPUs (AMD EPYC).", "BLYP single point with band energies (42 atoms, 3×3×3 k-mesh, bands at 3 k-points): 11 s on 4 vCPUs (AMD EPYC).", "Together these used 15 vCPU-minutes."]}}